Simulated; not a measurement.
{"formula": "CaLaTi2O6", "space_group": "Pc", "property": "Bader charges", "method": {"name": "r²SCAN+U (U = 1.4 eV on Ti), with Bader's analysis of the density", "program": "our DFT code", "known_error": "In our tests on over 100 crystals, our DFT code's and VASP's mean charges of an element differed by 0.01 e in the median, and by about 0.3 e at most, in perchlorates, where our DFT code's match a calculation with all the electrons."}, "notes": ["Sites are numbered by element in the order of the structure's list, and are given only where an element's atoms differ by 0.05 e or more.", "A Bader charge is not an oxidation state: in a salt it's usually smaller, and in an alloy it also counts how the atoms share the space.", "Our own script averages the atoms' charges, and gives any maximum of the density on a bond between two like atoms of a non-metal or metalloid to those atoms.", "The remaining notes are on the crystal's structure and ground state.", "r²SCAN+U can choose the wrong magnetic order, or give one to a crystal that really has none.", "A U can give moments to a compound with one d electron that really has none, as it does the metal SrVO₃, and VO₂, whose ions really pair.", "With a U, an order of the d orbitals can distort a crystal far more than it really does."], "values": {"mean_charges_e": {"Ca": 1.61, "La": 2.13, "Ti": 2.21, "O": -1.36}, "charges_of_unlike_sites_e": {"Ti1": 2.33, "Ti2": 2.1}, "mean_basin_volumes_Å3": {"Ca": 11.7, "La": 17.3, "Ti": 7.2, "O": 12.6}}, "structure": {"cell": {"a": 5.499, "b": 5.527, "c": 9.522, "beta": 124.73}, "sites": [["Ca", "2a", 0, 0.2049, 0], ["La", "2a", 0.486, 0.2846, 0.4988], ["Ti", "2a", 0.2418, 0.2485, 0.7501], ["Ti", "2a", 0.7395, 0.2521, 0.2486], ["O", "2a", 0.0725, 0.0338, 0.2879], ["O", "2a", 0.3991, 0.4657, 0.2066], ["O", "2a", 0.4877, 0.0342, 0.7102], ["O", "2a", 0.5664, 0.2641, 0.9936], ["O", "2a", 0.9254, 0.229, 0.5045], ["O", "2a", 0.9919, 0.458, 0.792]], "relaxed_in": "r²SCAN+U (U = 1.4 eV on Ti)", "starting_structure": "a guess, made by putting other elements into another crystal's structure, and relaxing or resizing it with learned potentials"}, "ground_state": {"method": "r²SCAN+U", "program": "our DFT code", "energy_above_hull_meV_per_atom": 0, "magnetic_order": "ferromagnetic"}, "notes_on_the_results": {"notes": ["The remaining notes are on the crystal's structure and ground state.", "The crystal's relaxation began in space group Pmn2_1 with 20 atoms in the primitive cell, and didn't keep that symmetry."]}, "run_times": {"this_property": ["Our DFT code, r²SCAN+U single point with Bader charges (20 atoms, 392 k-points, spin-polarised): 2.1 min on 16 vCPUs (AMD EPYC)."]}}